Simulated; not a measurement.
{"formula": "CsTl2SbCl6", "space_group": "R3", "property": "orbital make-up of the electronic states", "method": {"name": "r²SCAN+rVV10, with Löwdin's projections of the states", "program": "our DFT code", "known_error": "In our tests on 61 crystals, our DFT code and VASP agreed within 0.05 eV on a centre and 1 point on a share nine times in ten, but another choice of orbitals often changes a share by 10 to 60% of itself, and typically moves a centre by 0.1 eV, or by 0.3 for an early metal's d and 0.7 for a metal's p."}, "notes": ["Our DFT code projects the states on free atoms' orbitals, made orthogonal by Löwdin's method, and our own script averages over energy, so counts and shares are approximate.", "A shell's centre is the mean energy of the middle 80% of its filled states, over all its element's atoms, and its marks are the means around their 10% and 90% points. Its count includes its share of the bonds, so a formally empty shell has one too.", "Energies are from the valence-band top, and states are counted down to −17 eV. A shell may have gaps between its marks, so its centre is a mean and needn't be a level. Weight in a distant band can pull a mark far out, and the centre too.", "The shares of the highest filled and the lowest empty state are means over any states that are degenerate with them. Those within 0.3 eV can differ, since a flatter band nearby can outweigh that state.", "The rest of the states lies in shells that aren't named, such as most elements' outer s, or in no orbital, as between the atoms. Most metals' empty p shells aren't projected on, so their neighbours' counts and shares take in part of that weight.", "The empty d shell of Cs isn't projected on, so the other atoms' shares take in part of that weight.", "These states are calculated without spin–orbit coupling, which would split Cs 5p, Sb 5p and Tl 6p.", "The remaining notes are on the crystal's structure and ground state.", "Without spin–orbit coupling, the gap in r²SCAN+rVV10 of a halide of Tl or Pb is typically about 10% too narrow.", "With spin–orbit coupling a gap in r²SCAN+rVV10 is usually too narrow, so it needn't be nearer the real one than the gap without."], "caution": "The crystal's structure or ground state is in some doubt; see the notes after the results.", "values": {"filled_shells": {"Cs 5p": {"electrons_per_atom": 6.0, "centre_eV": -6.97, "lower_mark_eV": -7.0, "upper_mark_eV": -6.4}, "Tl 6s": {"electrons_per_atom": 2.0, "centre_eV": -3.36, "lower_mark_eV": -4.7, "upper_mark_eV": -0.6}, "Tl 6p": {"electrons_per_atom": 0.7, "centre_eV": null, "lower_mark_eV": null, "upper_mark_eV": -1.4}, "Sb 5s": {"electrons_per_atom": 1.9, "centre_eV": -7.09, "lower_mark_eV": -11.7, "upper_mark_eV": -0.2}, "Sb 5p": {"electrons_per_atom": 1.9, "centre_eV": null, "lower_mark_eV": null, "upper_mark_eV": -3.2}, "Cl 3p": {"electrons_per_atom": 5.5, "centre_eV": -2.08, "lower_mark_eV": -4.0, "upper_mark_eV": -0.9}}, "shares_within_0.3_eV_of_the_valence_band_top_percent": {"Cl 3p": 73, "Sb 5s": 18, "Tl 6s": 4, "Sb 5p": 1, "Tl 6p": 1, "the rest": 2}, "shares_within_0.3_eV_of_the_conduction_band_bottom_percent": {"Sb 5p": 40, "Tl 6p": 32, "Cl 3p": 15, "Sb 5s": 1, "the rest": 11}, "shares_of_the_highest_filled_state_percent": {"Cl 3p": 74, "Sb 5s": 17, "Tl 6s": 8, "Sb 5p": 1, "the rest": 1}, "shares_of_the_lowest_empty_state_percent": {"Sb 5p": 38, "Tl 6p": 35, "Cl 3p": 13, "Sb 5s": 1, "Tl 6s": 1, "the rest": 12}}, "structure": {"cell": {"a": 8.157, "c": 17.595}, "sites": [["Cs", "3a", 0, 0, 0], ["Tl", "3a", 0, 0, 0.2373], ["Tl", "3a", 0, 0, 0.765], ["Sb", "3a", 0, 0, 0.5315], ["Cl", "9b", 0.0491, 0.3384, 0.1287], ["Cl", "9b", 0.0956, 0.6769, 0.2904]], "relaxed_in": "r²SCAN+rVV10", "starting_structure": "a calculated one from the Alexandria database"}, "ground_state": {"method": "r²SCAN+rVV10", "program": "our DFT code", "energy_above_hull_meV_per_atom": 81, "magnetic_order": "none"}, "notes_on_the_results": {"notes": ["Part of Tl 6p lies far down, among the s bands, which pull its lower mark down to −14.7 eV, and can pull its centre too, which comes out at −4.67 eV, so neither is given as a value.", "Part of Sb 5p lies far down, among the s bands, which pull its lower mark down to −14.5 eV, and can pull its centre too, which comes out at −4.94 eV, so neither is given as a value.", "The highest energy at which Cs 5p holds most of the states is −6.85 eV, and the next band begins 2.00 eV above that.", "The remaining notes are on the crystal's structure and ground state.", "The crystal's relaxation moved far from the starting structure."]}, "run_times": {"this_property": ["Our DFT code, r²SCAN+rVV10 single point with density of states (10 atoms, 4×4×4 k-mesh, 9×9×9 k-mesh for the density of states): 46 s on 16 vCPUs (Intel Xeon)."]}}